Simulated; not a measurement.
{"material": "Hf0.5Zr0.5O2 with Mn on 6.25% of the cation sites and compensating vacancies on 3.12% of the O sites, stress-free", "series": ["Hf0.5Zr0.5O2 with 2 X on cation sites and 2 anion vacancies, in a cell of 32 formula units, stress-free: the element X changes", "Hf0.5Zr0.5O2 with n Mn on cation sites and n anion vacancies, in a cell of 32 formula units, stress-free: the number n changes", "Fluorite oxides with 2 Mn on cation sites and 2 anion vacancies, in a cell of 32 formula units, stress-free: the host changes"], "method": "Plane-wave PAW DFT in our DFT code, with static nuclei, in a neutral periodic cell of 32 formula units, Hf15Zr15Mn2O62. Structures were searched with the learned potential PET-MAD, which also proposed the steps, and relaxed on r²SCAN+rVV10's forces at the k-point (¼, ¼, ¼). Values in r²SCAN, PBEsol and LDA are each relaxed again in that functional, on its own lattice, and HSE06's are single points on the r²SCAN+rVV10 structures. Energies, gaps and charges are taken on four k-points that include Γ, after a search for lower electronic states, which also tries spin in the main method, and in the others if the gap is narrow. A gap is between the last filled and the first empty level there, a defect's included. The smooth cutoff is centred at 570 eV, or 510 eV in HSE06. The cell's edges are free and its angles held. The polar phase's long axis is a, its polar and spacer layers alternate along b, and its polar axis is c. Space groups are those of the pure oxides. The starting state was tested for a plateau by relaxing its atoms further, towards 0.001 eV/Å, and then its cell if they moved, and any fall of over 0.5 meV per formula unit was kept. The reversed states and any minimum on a route weren't tested so. The cations are in one fixed quasi-random arrangement. The moments of Mn start high and parallel, and there is no Hubbard U. The search for lower states seldom changes that order, though opposed moments can lie lower, and by unlike amounts in different structures. Coordinations are Hoppe's effective ones, with their weighted bond lengths. The dopants' and vacancies' sites aren't searched again in the reversed state, so it can differ in energy. Uniform reversal is a climbing elastic band on which the rows of anions along c are held in step, as is the ions' net shift along a and b. The atoms are otherwise free. A barrier is its top over the starting state. That top wasn't tested for a second unstable direction, so a lower way may lie beside it. The polarisation is half the charge that a reversal moves along c, by Berry phases. Those phases, and the images' and the reversed state's energies, are at (¼, ¼, ¼). The steepest slope is the field along c at which the band's own path would run downhill throughout. Nothing is relaxed in a field, so it only estimates the intrinsic coercive field. Real films switch by nuclei and moving walls, at lower fields. The free path holds no atoms, and its barrier depends on the cell's size. It was searched with PET-MAD, on which its way between the saddles rests. The other methods have only the saddle that is highest in the main one.", "known_errors": ["The checks against measurements give mean differences, for r²SCAN+rVV10 unless another method is named. Our marks were set beforehand. A value's is in brackets, and changes between compositions or stresses have to be within 50% of their size, with 80% going the right way.", "The polarisation by the tetragonal route, against spontaneous ones inferred from Y-doped HfO2 films: 12% off on 3 values (mark 20%). This met our marks.", "That polarisation, against √3 times the remanent one of (111) HfO2 films with Ce, Y or Zr: 2.1 times as large on 5 values (mark 20%); the changes are 46% off; 2 of 2 go the right way. This missed our marks. A remanent value counts only the part of a film that is polar and switches.", "The steepest slope of a uniform reversal's energy against its polarisation, on the route where it's least, against the coercive fields along c of (111) HfO2 films with Ce, Y or Zr: 7.7 times as large on 5 values (mark 50%). This missed our marks. Films switch by nuclei and moving walls.", "Barriers have no measured values. Other dopants weren't checked, nor the effects of vacancies or strain.", "VASP's r²SCAN+rVV10 differs by 4% on 22 barriers (of 74 meV per formula unit on average).", "In undoped crystals, on 24 barriers (of 106 meV per formula unit on average), the differences from the RPA are 5% for r²SCAN+rVV10, 7% for r²SCAN, 5% for PBEsol, 9% for LDA and 12% for HSE06.", "The free path is searched twice, the second time harder, and the lower sound one is kept. ", "Our DFT code warns that the Berry phases' mesh is coarse, but 2×2×4 k-points changed 15 polarisations by 0.3% at most.", "Another quasi-random arrangement of the dopants changed 48 uniform barriers by 11% on average, and 37 meV per formula unit at most."], "starting_state": {"r²SCAN+rVV10": {"a_b_c_A": [5.239, 5.033, 5.09], "volume_per_cation_site_A3": 33.55, "by_element": {"Mn": {"coordination": 5.4, "bond_A": 2.163, "bader_charge_e": 1.5}, "Hf": {"coordination": 6.6, "bond_A": 2.124, "bader_charge_e": 2.72}, "Zr": {"coordination": 6.6, "bond_A": 2.139, "bader_charge_e": 2.68}, "O": {"coordination": 3.4, "bond_A": 2.132, "bader_charge_e": -1.36}}, "mean_anion_shifts_from_fluorite_A": {"tetragonal_along_a": 0.335, "polar_along_c": 0.265, "antipolar_along_c": 0.27}, "moment_muB": 10.0}, "gap_eV": {"r²SCAN+rVV10": 2.07, "HSE06": 3.58}}, "uniform_reversal": {"by the tetragonal structure": {"motion": "The threefold oxygens go back through their fluorite sites, and the same layers end polar.", "barrier_meV_per_formula_unit": {"r²SCAN+rVV10": 43.6, "r²SCAN": 43.8, "PBEsol": 41.6, "LDA": 37.8, "HSE06": 40.3}, "polarisation_uC_per_cm2": {"r²SCAN+rVV10": 45.9, "r²SCAN": 44.2, "PBEsol": 46.5, "LDA": 48.3}, "steepest_slope_as_a_field_there_and_back_MV_per_cm": {"r²SCAN+rVV10": [10.2, 6.6], "r²SCAN": [10.2, 6.1], "PBEsol": [10.4, 6.6], "LDA": [9.2, 6.3]}, "reversed_state's_energy_meV_per_formula_unit": {"r²SCAN+rVV10": 23.7, "r²SCAN": 23.0, "PBEsol": 21.1, "LDA": 21.2}, "r²SCAN+rVV10": {"band": "It began as a straight one by the undistorted tetragonal structure, since a band by way of the relaxed tetragonal minimum was higher.", "anions'_mean_travel_against_the_cations_A": 0.507, "effective_charge_of_an_anion_over_that_travel_e": -1.96, "images": {"charge_switched_uC_per_cm2": [0.0, 5.9, 12.5, 20.6, 30.2, 37.5, 44.3, 52.9, 61.0, 68.0, 78.0, 85.7, 91.8], "energy_meV_per_formula_unit": [0.0, 5.5, 19.1, 32.2, 36.5, 35.0, 33.2, 36.2, 41.5, 43.6, 38.6, 28.6, 23.7], "largest_force_left_eV_per_A": 0.06}}, "top": {"r²SCAN+rVV10": {"a_b_c_A": [5.207, 5.069, 5.076], "volume_per_cation_site_A3": 33.5, "by_element": {"Mn": {"coordination": 5.6, "bond_A": 2.158, "bader_charge_e": 1.53}, "Hf": {"coordination": 6.4, "bond_A": 2.123, "bader_charge_e": 2.73}, "Zr": {"coordination": 6.4, "bond_A": 2.139, "bader_charge_e": 2.69}, "O": {"coordination": 3.3, "bond_A": 2.133, "bader_charge_e": -1.36}}, "mean_anion_shifts_from_fluorite_A": {"tetragonal_along_a": 0.275, "polar_along_c": -0.106, "antipolar_along_c": -0.098}, "moment_muB": 10.0}, "gap_eV": {"r²SCAN+rVV10": 2.28, "HSE06": 3.84}}}, "with the layers changing roles": {"motion": "The spacer layers turn polar as the polar ones turn into spacers. Halfway is the Pbcn structure, or the tetragonal one where the antipolar shift vanishes.", "barrier_meV_per_formula_unit": {"r²SCAN+rVV10": 60.4, "r²SCAN": 58.9, "PBEsol": 58.2, "LDA": 57.6, "HSE06": 56.4}, "polarisation_uC_per_cm2": {"r²SCAN+rVV10": 48.3, "r²SCAN": 46.1, "PBEsol": 48.5, "LDA": 50.7}, "steepest_slope_as_a_field_there_and_back_MV_per_cm": {"r²SCAN+rVV10": [10.0, 6.5], "r²SCAN": [10.2, 6.3], "PBEsol": [10.2, 6.0], "LDA": [9.2, 5.5]}, "reversed_state's_energy_meV_per_formula_unit": {"r²SCAN+rVV10": 38.8, "r²SCAN": 38.3, "PBEsol": 39.2, "LDA": 41.5}, "antipolar_shift_near_halfway_A": {"r²SCAN+rVV10": 0.01, "r²SCAN": 0.03, "PBEsol": 0.01, "LDA": 0.01}, "r²SCAN+rVV10": {"anions'_mean_travel_against_the_cations_A": 0.531, "effective_charge_of_an_anion_over_that_travel_e": -1.97, "images": {"charge_switched_uC_per_cm2": [0.0, 5.2, 10.6, 16.3, 22.8, 29.8, 37.0, 44.5, 51.8, 58.8, 66.0, 72.8, 79.2, 85.3, 91.1, 96.7], "energy_meV_per_formula_unit": [0.0, 4.5, 14.8, 26.3, 34.4, 37.0, 36.0, 35.2, 41.3, 50.7, 58.1, 60.4, 57.1, 49.6, 42.3, 38.8], "largest_force_left_eV_per_A": 0.08}}, "top": {"r²SCAN+rVV10": {"a_b_c_A": [5.211, 5.082, 5.079], "volume_per_cation_site_A3": 33.63, "by_element": {"Mn": {"coordination": 5.4, "bond_A": 2.161, "bader_charge_e": 1.52}, "Hf": {"coordination": 6.2, "bond_A": 2.113, "bader_charge_e": 2.72}, "Zr": {"coordination": 6.4, "bond_A": 2.141, "bader_charge_e": 2.69}, "O": {"coordination": 3.3, "bond_A": 2.13, "bader_charge_e": -1.36}}, "mean_anion_shifts_from_fluorite_A": {"tetragonal_along_a": 0.292, "polar_along_c": -0.13, "antipolar_along_c": 0.135}, "moment_muB": 10.0}, "gap_eV": {"r²SCAN+rVV10": 2.36, "HSE06": 3.89}}}, "across the cation planes": {"motion": "The threefold oxygens go on through a plane of cations, by the Pbcm structure. That moves charge the opposite way to the other two routes.", "barrier_meV_per_formula_unit": {"r²SCAN+rVV10": 138.7, "r²SCAN": 148.2, "PBEsol": 137.6, "LDA": 134.7, "HSE06": 164.4}, "polarisation_uC_per_cm2": {"r²SCAN+rVV10": 64.2, "r²SCAN": 65.5, "PBEsol": 64.5, "LDA": 64.7}, "steepest_slope_as_a_field_there_and_back_MV_per_cm": {"r²SCAN+rVV10": [16.0, 16.1], "r²SCAN": [16.8, 17.0], "PBEsol": [16.2, 16.3], "LDA": [16.7, 16.8]}, "reversed_state's_energy_meV_per_formula_unit": {"r²SCAN+rVV10": 1.6, "r²SCAN": 1.6, "PBEsol": 1.2, "LDA": 1.2}, "r²SCAN+rVV10": {"anions'_mean_travel_against_the_cations_A": 0.697, "effective_charge_of_an_anion_over_that_travel_e": -1.99, "images": {"charge_switched_uC_per_cm2": [0.0, 7.6, 18.2, 31.3, 47.0, 64.8, 81.6, 96.8, 110.0, 120.7, 128.5], "energy_meV_per_formula_unit": [0.0, 8.0, 35.2, 78.7, 120.5, 138.7, 122.3, 82.1, 38.2, 10.1, 1.6], "largest_force_left_eV_per_A": 0.08}}, "top": {"r²SCAN+rVV10": {"a_b_c_A": [5.266, 4.991, 5.012], "volume_per_cation_site_A3": 32.93, "by_element": {"Mn": {"coordination": 4.8, "bond_A": 2.102, "bader_charge_e": 1.48}, "Hf": {"coordination": 6.1, "bond_A": 2.109, "bader_charge_e": 2.71}, "Zr": {"coordination": 6.1, "bond_A": 2.124, "bader_charge_e": 2.67}, "O": {"coordination": 3.1, "bond_A": 2.105, "bader_charge_e": -1.35}}, "mean_anion_shifts_from_fluorite_A": {"tetragonal_along_a": 0.34, "polar_along_c": 0.607, "antipolar_along_c": 0.607}, "moment_muB": 10.0}, "gap_eV": {"r²SCAN+rVV10": 2.27, "HSE06": 3.79}}}}, "easiest_uniform_route": {"r²SCAN+rVV10": "by the tetragonal structure", "r²SCAN": "by the tetragonal structure", "PBEsol": "by the tetragonal structure", "LDA": "by the tetragonal structure", "HSE06": "by the tetragonal structure"}, "lowest_free_path_found": {"search": "PET-MAD relaxed 14 paths, towards 3 reversed states. The one that was kept, by its r²SCAN+rVV10 top, began as the route across the cation planes, taken by single rows of oxygen. It has 6 high summits in PET-MAD, of which r²SCAN+rVV10 refined 2.", "barrier_meV_per_formula_unit": {"r²SCAN+rVV10": 32.8, "r²SCAN": 37.4, "PBEsol": 34.1, "LDA": 33.3, "HSE06": 41.7}, "PET-MAD": {"deepest_well_on_the_way_under_both_polar_states_meV_per_formula_unit": 11}, "r²SCAN+rVV10": {"barrier_eV_per_cell": 1.05, "barrier_over_the_lowest_uniform_one": 0.75, "rows_of_oxygen_at_the_top": {"under a fifth of the way": 1, "on their way": 2, "over four fifths of the way": 5}}, "top": {"r²SCAN+rVV10": {"a_b_c_A": [5.226, 5.007, 5.084], "volume_per_cation_site_A3": 33.26, "by_element": {"Mn": {"coordination": 5.4, "bond_A": 2.172, "bader_charge_e": 1.51}, "Hf": {"coordination": 6.5, "bond_A": 2.119, "bader_charge_e": 2.72}, "Zr": {"coordination": 6.6, "bond_A": 2.144, "bader_charge_e": 2.68}, "O": {"coordination": 3.4, "bond_A": 2.131, "bader_charge_e": -1.35}}, "mean_anion_shifts_from_fluorite_A": {"tetragonal_along_a": 0.315, "polar_along_c": 0.783, "antipolar_along_c": 0.778}, "moment_muB": 10.0}, "gap_eV": {"r²SCAN+rVV10": 2.19, "HSE06": 3.7}}}, "changes": {"from": "Hf0.5Zr0.5O2, stress-free", "the barrier to uniform reversal by the tetragonal structure, in meV per formula unit": {"r²SCAN+rVV10": -18.6, "r²SCAN": -17.3, "PBEsol": -17.6, "LDA": -19.1, "HSE06": -19.1, "methods_agree_on_the_sign": "yes"}, "the barrier to uniform reversal with the layers changing roles, in meV per formula unit": "Not compared, as the two cases' bands pass by different structures halfway.", "the barrier to uniform reversal across the cation planes, in meV per formula unit": {"r²SCAN+rVV10": -9.5, "r²SCAN": -13.6, "PBEsol": -14.8, "LDA": -13.6, "HSE06": -17.1, "methods_agree_on_the_sign": "yes"}, "the barrier on the lowest free path found, in meV per formula unit": {"r²SCAN+rVV10": -24.0, "r²SCAN": -24.0, "PBEsol": -22.2, "LDA": -22.6, "methods_agree_on_the_sign": "yes"}, "the polarisation that reverses by the tetragonal structure, in μC/cm²": {"r²SCAN+rVV10": -7.9, "r²SCAN": -7.8, "PBEsol": -8.0, "LDA": -8.4, "methods_agree_on_the_sign": "yes"}, "the polarisation that reverses across the cation planes, in μC/cm²": {"r²SCAN+rVV10": -3.1, "r²SCAN": -3.0, "PBEsol": -2.5, "LDA": -2.0, "methods_agree_on_the_sign": "yes"}}, "r²SCAN+rVV10_structure_at_the_top_by_the_tetragonal_structure": {"cell_A": [[10.415, 0.0, 0.0], [0.0, 10.138, 0.0], [0.0, 0.0, 10.152]], "fractional_positions": {"Mn": "0.9921 0.0113 0.0415; 0.2503 0.5121 0.2865", "Hf": "0.9946 0.0063 0.5309; 0.0031 0.2470 0.7812; 0.9967 0.4906 0.5125; 0.0138 0.7478 0.2768; 0.2356 0.2499 0.5259; 0.2466 0.7426 0.5231; 0.5041 0.2452 0.2795; 0.4998 0.2594 0.7704; 0.5041 0.5188 0.0156; 0.4892 0.5017 0.5121; 0.5077 0.7427 0.2761; 0.7456 0.0204 0.7639; 0.7339 0.2474 0.0251; 0.7443 0.2545 0.5189; 0.7410 0.7541 0.0304", "Zr": "0.0104 0.2434 0.2747; 0.9904 0.5091 0.0324; 0.0221 0.7333 0.7627; 0.2548 0.0023 0.2739; 0.2556 0.9943 0.7706; 0.2266 0.2294 0.0129; 0.2626 0.5030 0.7827; 0.2371 0.7437 0.0330; 0.4887 0.0100 0.0250; 0.4907 0.0090 0.5228; 0.5133 0.7550 0.7632; 0.7583 0.0070 0.2711; 0.7540 0.5076 0.2764; 0.7636 0.5133 0.7732; 0.7589 0.7554 0.5236", "O": "0.1378 0.1180 0.1544; 0.1051 0.1147 0.4004; 0.1424 0.1156 0.6481; 0.0994 0.1127 0.9002; 0.0917 0.3597 0.1241; 0.1448 0.3683 0.3916; 0.0828 0.3572 0.6313; 0.1597 0.3529 0.8710; 0.1371 0.6139 0.1486; 0.1049 0.6251 0.4061; 0.1534 0.6168 0.6503; 0.1122 0.6063 0.8960; 0.0935 0.8603 0.1354; 0.1683 0.8612 0.3810; 0.1016 0.8644 0.6280; 0.1566 0.8532 0.8759; 0.3836 0.1541 0.1424; 0.3532 0.1377 0.3983; 0.3926 0.1312 0.6490; 0.3479 0.1269 0.8931; 0.4013 0.3898 0.3697; 0.3403 0.3809 0.6356; 0.4012 0.3842 0.9017; 0.3933 0.6239 0.1458; 0.3659 0.6453 0.4010; 0.4043 0.6245 0.6502; 0.3625 0.6369 0.8979; 0.3369 0.8967 0.1202; 0.4198 0.8994 0.3677; 0.3525 0.8781 0.6284; 0.4218 0.8940 0.8715; 0.6341 0.1180 0.1486; 0.6081 0.1176 0.3985; 0.6393 0.1373 0.6477; 0.5961 0.1310 0.8966; 0.5648 0.3627 0.1262; 0.6518 0.3626 0.3762; 0.5866 0.3745 0.6285; 0.6564 0.3764 0.8791; 0.6414 0.6197 0.1476; 0.6088 0.6152 0.3980; 0.6575 0.6360 0.6488; 0.6140 0.6314 0.8961; 0.5833 0.8601 0.1236; 0.6675 0.8555 0.3720; 0.6065 0.8836 0.6308; 0.6832 0.8755 0.8808; 0.8776 0.1546 0.1529; 0.8559 0.1262 0.4043; 0.8914 0.1355 0.6471; 0.8457 0.1375 0.8926; 0.8240 0.4053 0.1145; 0.8977 0.3805 0.3755; 0.8346 0.3932 0.6243; 0.9139 0.4015 0.8727; 0.8897 0.6436 0.1507; 0.8577 0.6280 0.3986; 0.9072 0.6269 0.6410; 0.8662 0.6618 0.8933; 0.8380 0.9010 0.1169; 0.9125 0.8829 0.3885; 0.8582 0.8848 0.6562"}}, "run_times": ["tighter r²SCAN+rVV10 relaxations of the phases in our DFT code, 13 runs (94 atoms): 96 to 480 s each on 8 vCPUs (AMD EPYC, AMD EPYC 9755, Intel Xeon).", "one route's r²SCAN+rVV10 relaxations and elastic bands in our DFT code, with starts and steps from PET-MAD, 4 runs (94 atoms): 3,090 to 8,659 s each on 8 vCPUs (Intel Xeon).", "a search for paths with PET-MAD, and its r²SCAN+rVV10 saddles in our DFT code, 2 runs (94 atoms): 2,210 to 3,266 s each on 16 vCPUs (Intel Xeon).", "r²SCAN+rVV10 single points in our DFT code, with a search for lower electronic states and Bader charges (94 atoms): 3,996 s on 8 vCPUs (Intel Xeon).", "the phases, bands and saddle relaxed again in r²SCAN, in our DFT code, with steps from PET-MAD (94 atoms): 13,051 s on 8 vCPUs (Intel Xeon).", "tighter r²SCAN relaxations of the phases in our DFT code (94 atoms): 466 s on 8 vCPUs (Intel Xeon).", "r²SCAN single points in our DFT code, with a search for lower electronic states (94 atoms): 2,591 s on 8 vCPUs (Intel Xeon).", "the phases, bands and saddle relaxed again in PBEsol, in our DFT code, with steps from PET-MAD (94 atoms): 4,951 s on 8 vCPUs (Intel Xeon).", "tighter PBEsol relaxations of the phases in our DFT code (94 atoms): 255 s on 8 vCPUs (Intel Xeon).", "PBEsol single points in our DFT code, with a search for lower electronic states (94 atoms): 1,434 s on 8 vCPUs (Intel Xeon).", "the phases, bands and saddle relaxed again in LDA, in our DFT code, with steps from PET-MAD (94 atoms): 3,288 s on 8 vCPUs (Intel Xeon).", "tighter LDA relaxations of the phases in our DFT code (94 atoms): 611 s on 8 vCPUs (Intel Xeon).", "LDA single points in our DFT code, with a search for lower electronic states (94 atoms): 897 s on 8 vCPUs (Intel Xeon).", "HSE06 single points in our DFT code, with a search for lower electronic states (94 atoms): 12,412 s on 16 vCPUs (Intel Xeon).", "r²SCAN+rVV10 single points in our DFT code, with a search for lower electronic states and Berry phases (94 atoms): 4,369 s on 16 vCPUs (AMD EPYC).", "r²SCAN single points in our DFT code, with a search for lower electronic states and Berry phases (94 atoms): 9,293 s on 8 vCPUs (Intel Xeon).", "PBEsol single points in our DFT code, with a search for lower electronic states and Berry phases (94 atoms): 2,370 s on 8 vCPUs (Intel Xeon).", "LDA single points in our DFT code, with a search for lower electronic states and Berry phases (94 atoms): 2,408 s on 8 vCPUs (Intel Xeon).", "r²SCAN+rVV10 single points in our DFT code, with a search for lower electronic states, 2 runs (94 atoms): 344 to 425 s each on 16 vCPUs (AMD EPYC)."]}